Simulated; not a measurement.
{"formula": "Pr2Ti2O7", "space_group": "P2_1", "property": "band gap under pressure", "method": {"name": "r²SCAN, from cells of slightly less and more volume with the shape and atoms relaxed, at 0 K", "program": "our DFT code", "known_error": "In our tests of r²SCAN on nine mostly stiff crystals without moments, the gap's dE/d ln V was on average 1.0 eV from the measured one and its dE/dP 7 meV per GPa, though a soft crystal's error per GPa can be many times that; none of those tests used our PAW files with 4f in the core."}, "notes": ["The remaining notes are on the crystal's structure and ground state.", "Pr is calculated as trivalent, with its 4f electrons held in the core, so their moment and levels are left out. Its PAW file is pslibrary's, regenerated with an added f projector that was set by agreement with VASP.", "Pr's filled 4f level can really lie above the anions' bands, and narrow the gap greatly.", "The gap in r²SCAN is usually too narrow, unless a real 4f level lies inside it."], "caution": "Some of these results are doubtful; see the notes after them.", "structure": {"cell": {"a": 7.717, "b": 5.527, "c": 13.125, "beta": 98.52}, "sites": [["Pr", "2a", 0.1461, 0, 0.0742], ["Pr", "2a", 0.2285, 0.5979, 0.408], ["Pr", "2a", 0.2806, 0.1073, 0.6185], ["Pr", "2a", 0.3503, 0.565, 0.8824], ["Ti", "2a", 0.0316, 0.5932, 0.6194], ["Ti", "2a", 0.0737, 0.0652, 0.8207], ["Ti", "2a", 0.4154, 0.5583, 0.1743], ["Ti", "2a", 0.4722, 0.0951, 0.3783], ["O", "2a", 0.0248, 0.9064, 0.6844], ["O", "2a", 0.0396, 0.3387, 0.5181], ["O", "2a", 0.0796, 0.8008, 0.906], ["O", "2a", 0.1125, 0.3954, 0.7264], ["O", "2a", 0.1286, 0.2824, 0.9282], ["O", "2a", 0.1741, 0.6538, 0.1958], ["O", "2a", 0.2231, 0.0474, 0.392], ["O", "2a", 0.273, 0.6786, 0.5928], ["O", "2a", 0.3272, 0.0083, 0.8065], ["O", "2a", 0.3754, 0.2801, 0.1099], ["O", "2a", 0.4089, 0.7673, 0.0597], ["O", "2a", 0.4343, 0.4108, 0.3174], ["O", "2a", 0.4702, 0.3388, 0.5201], ["O", "2a", 0.4993, 0.9007, 0.2705]], "relaxed_in": "r²SCAN", "starting_structure": "a calculated one from the Materials Project"}, "values": {"gap_slope_with_pressure_meV_per_GPa": null, "gap_slope_with_log_volume_eV": null, "least_direct_gap_slope_with_log_volume_eV": null, "hydrostatic_bulk_modulus_GPa": 149}, "ground_state": {"method": "r²SCAN", "program": "our DFT code", "energy_above_hull_meV_per_atom": 0, "band_gap_eV": 3.35, "magnetic_order_without_4f_moments": "none"}, "notes_on_the_results": {"notes": ["With 2% less and more volume (steps of 0.02 in ln V), and the shape and atoms relaxed, the pressure changes by +3.18 and −2.78 GPa, which is a bulk modulus of 149 GPa. Each 1% of volume changes a by 0.12%, b by 0.32% and c by 0.55%, and the angles too.", "The r²SCAN gap changes by −25 meV when squeezed and by +35 meV when stretched. Those make no single slope. The squeezed side alone gives a dE/d ln V of 1.26 eV and the stretched side 1.73, and neither counts as a result.", "The least direct gap changes by −25 meV when squeezed and by +35 meV when stretched. Those make no single slope. The squeezed side alone gives a dE/d ln V of 1.26 eV and the stretched side 1.73, and neither counts as a result.", "The remaining notes are on the crystal's structure and ground state.", "Learned potentials relaxed some other structures of this formula and put them higher, and DFT didn't calculate them, so one may still be lower."]}, "run_times": {"this_property": ["Our DFT code, r²SCAN relaxation in a fixed cell, 7 runs (44 atoms, 80 k-points): from 44 s (3 steps) to 3.2 min (6 steps) on 16 vCPUs, summing to 13 min.", "Our DFT code, r²SCAN single point with band energies, 3 runs (44 atoms, 18 k-points, bands at 32 k-points): 23 to 55 s each on 16 vCPUs, summing to 1.8 min.", "Together these used 3.9 vCPU-hours."]}}